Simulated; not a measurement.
{"formula": "NdRh3B2", "space_group": "P6/mmm", "property": "optical response and colour of a metal", "method": {"name": "r²SCAN", "program": "our DFT code", "known_error": "In our tests on 21 metals, its reflectance near 633 nm missed the measured one by 4 percentage points in the median, but by 19 to 28 in copper, TiN and AuAl₂, and in an earlier test by 38 in VN."}, "notes": ["The spectrum is that of independent particles, without local fields or spin–orbit coupling. The free electrons' damping isn't calculated, but taken as 0.1 eV. The transitions between bands are smeared by 0.1 eV, and their lifetimes, which would smooth peaks and dips, are left out.", "A reflectance is a flat surface's at normal incidence, and the colour is that of its mirror reflection in daylight. They and ε are means over polarisations. The film is free-standing and has that mean ε, and the sunlight is AM1.5G. The sphere is far smaller than the wavelength, and a value for a range is a mean over photon energy.", "The 4f electrons of Nd are held in the core, so every transition from or to them is missing.", "The lowest plasmon is taken as the first energy at which ε₁ rises through zero with an ε₂ under 2, or under 5 if that zero is sharp. The strongest peak of energy loss can lie far higher. Over 8 eV ε₁ often grazes zero, so the plasmon can be many eV wide, and another zero could have counted. Its energy hasn't been tested against measurement.", "The remaining notes are on the crystal's structure and ground state.", "Nd is calculated as trivalent, with its 4f electrons held in the core, so their moment and levels are left out. Its PAW file is pslibrary's, regenerated with an added f projector that was set by agreement with VASP."], "structure": {"cell": {"a": 5.458, "c": 3.124}, "sites": [["Nd", "1a", 0, 0, 0], ["Rh", "3g", 0.5, 0, 0.5], ["B", "2c", "1/3", "2/3", 0]], "relaxed_in": "r²SCAN", "starting_structure": "a measured one from the Crystallography Open Database"}, "values": {"unscreened_plasma_energy_of_free_electrons_eV": 4.93, "least_unscreened_plasma_energy_over_polarisations_eV": 3.19, "polarisation_of_plasmon_and_onset": "along c", "lowest_plasmon_eV": 12.69, "interband_onset_eV": null, "reflectance_percent": {"450 nm": 45, "550 nm": 50, "633 nm": 58, "650 nm": 59}, "permittivity_at_633_nm": {"ε1": -3.6, "ε2": 17}, "interband_ε2": {"0.5 eV": 30, "0.75 eV": 35, "1 eV": 28, "1.25 eV": 30, "1.5 eV": 29, "2 eV": 16, "3 eV": 13, "5 eV": 7.9}, "plasmonic_quality_−ε1/ε2_at_633_nm": 0.21, "colour_CIELAB": {"L*": 77, "a*": 4, "b*": 6, "C*": 7}, "sunlight_absorbed_by_an_opaque_piece_percent": 41, "daylight_through_a_10_nm_film_percent": 30, "width_of_hyperbolic_range_eV": 0.0, "absorption_of_a_small_sphere_in_water_um2_per_um3": {"400 to 700 nm": 17, "700 to 1350 nm": 3.9}, "mean_interband_ε2_from_800_to_2500_nm": 31}, "ground_state": {"method": "r²SCAN", "program": "our DFT code", "energy_above_hull_meV_per_atom": 13, "magnetic_order_without_4f_moments": "none"}, "notes_on_the_results": {"notes": ["The free electrons' plasma energy is 4.93 eV (3.2 across c and 7.2 along c). The plasmon is given for light polarised along c, where the crystal conducts best. That polarisation's ε₁ first rises through zero at 2.66 eV, but with an ε₂ of 7.3 that is too damped to count as a plasmon. The lowest zero that is sharp, or has little loss, is the plasmon at 12.69 eV.", "Up to 8 eV, the mean ε₂ of the transitions between bands has local peaks of 33 at 1.4 eV and 8.9 at 6.4 eV. For light polarised along c, the ε₂ of the transitions between bands is already over 1 at 0.3 eV, the lowest energy that is looked at, so no onset is given. A clear window, in which it stays under 1 just above the plasmon, is looked for only where the plasmon lies under 5 eV.", "At 633 nm, by axis, ε is −0.69 + 19i across c and −9.3 + 11i along c. Depending on the polarisation, it reflects 54% across c and 65% along c, a contrast of 12 points by the unrounded values.", "The absorption of a small sphere of it in water has no strong, clear peak between 0.5 and 5 eV, but rises to 56 μm² per μm³ by 5 eV. The sphere's plasmon needs ε₁ near −3.5 and a small ε₂.", "From 2.85 eV to 3.95 eV, ε₁ is negative for one polarisation and positive for another, and that is the widest of several such stretches. But to count as hyperbolic it has to be larger in size than ε₂ in both, and no such range is 0.05 eV wide. Within that stretch it comes nearest at 3.08 eV, where ε is −1.9 + 14i across c and 3.6 + 9.0i along c."]}, "run_times": {"this_property": ["Our DFT code, r²SCAN single point with independent-particle optics (6 atoms, 896 k-points, 46 empty bands): 5.6 min on 4 vCPUs (AMD EPYC)."]}}